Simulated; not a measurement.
{"material": "amorphous Ge₃₉Se₆₁", "nominal_atomic_percent": {"Ge": 39.0, "Se": 61.0}, "how_its_cells_were_made": "A learned potential (a NEP) cooled 6 melts of about 100 atoms (starting temperature 1200 K) at 0.7 K/ps, under 0.3 GPa, and another, PET-MAD, annealed them. VASP, in r²SCAN+rVV10 without spin, then relaxed each glass's atoms and volume at 0 K. The melts were cooled under a load, which was chosen to bring six trial glasses near their measured densities. So fast a quench leaves more disorder than a real glass has, and the composition may really crystallise or unmix.", "cells": 6, "density": {"method": "The volume that VASP's r²SCAN+rVV10 gave after the learned potential's quench.", "known_error": "It was about 4% under the measured density in 32 chalcogenide glasses and films.", "g_per_cm3": 4.45}, "thermal_conductivity": {"method": "Calculated by the harmonic theory of Allen and Feldman, in r²SCAN+rVV10 without spin, by our plane-wave PAW DFT code. That relaxed each cell's atoms again at its volume, to 0.003 eV/Å, and found its force constants by perturbation theory, at 300 eV and Γ. They were interpolated to 4×4×4 wavevectors, with the long-ranged forces of the Born charges. Those forces are left out in cell 4, where the filled and empty levels at that k-point, which may be a defect's, lie within 0.5 eV, and the levels there are smeared by 0.05 eV. A mode's diffusivity sums its couplings to the others by the heat flux, and we gave that sum's delta function a Gaussian's standard deviation of 0.41 meV, which is four spacings of the lower half of the modes. The modes have Bose–Einstein statistics, and the structure is frozen at every temperature. Anharmonicity, the long free paths of sound waves, any electrons' heat and a film's interfaces are left out.", "known_error": "It usually reads low, and it failed its check on changes. For about 35 chalcogenide glasses and films at room temperature, it gave a median of about 0.75 of the measured value, and 0.6 to 1.15 for eight in ten. Most bulk selenides read about 0.7, as did Ge₂Sb₂Te₅, the best-measured film, while one laboratory's films and two Te-rich glasses mostly read high. It followed the changes among bulk Ge–Ga–Se glasses, but among like tellurides it did worse than assuming none. Other temperatures are unchecked, and many such glasses soften or crystallise below 600 K.", "numerical_tests": "In tests on about ten chalcogenide cells, another k-point moved the value at 300 K by up to 4%, and the recommended 500 eV by about 1% at most. Leaving out the Born charges' forces lowered it by 2 to 6%. VASP's force constants, with our own sum, gave 7% more in one cell. Twice the atoms moved GeSe₂'s by −1 ± 3%.", "at_300_k_w_per_m_k": 0.176, "its_standard_error_over_the_cells": 0.004, "by_cell_at_300_k_w_per_m_k": {"1": 0.186, "2": 0.181, "3": 0.183, "4": 0.16, "5": 0.175, "6": 0.173}, "thermal_diffusivity_at_300_k_mm2_per_s": 0.128, "by_temperature_w_per_m_k": {"100 K": 0.155, "150 K": 0.167, "200 K": 0.172, "250 K": 0.175, "300 K": 0.176, "400 K": 0.178, "500 K": 0.179, "600 K": 0.179}}, "minimum_thermal_conductivity": {"method": "Cahill and Pohl's formula, for comparison, with the speeds of sound from Voigt's averages of VASP's r²SCAN+rVV10 elastic constants. For those a learned potential proposed how the ions follow a strain.", "known_error": "It reads high. For about 35 chalcogenides, the value at 300 K was a median 1.3 times the measured one, and 1.1 to 2.1 for eight in ten. Such cells' Young's moduli average about 14% under the measured ones, so the speeds are probably a little low.", "longitudinal_and_transverse_speeds_km_per_s": [2.48, 1.35], "at_300_k_w_per_m_k": 0.3, "at_high_temperature_w_per_m_k": 0.31}, "thermodynamics": {"method": "Our harmonic sums over the same r²SCAN+rVV10 modes of our DFT code, at constant volume.", "known_error": "They weren't checked against measurements. They leave out anharmonicity, expansion, the glass transition and the configurational entropy.", "heat_capacity_j_per_g_k": {"100 K": 0.222, "150 K": 0.267, "200 K": 0.29, "250 K": 0.302, "300 K": 0.309, "400 K": 0.316, "500 K": 0.319, "600 K": 0.321}, "vibrational_entropy_at_300_k_j_per_k_and_mole_of_atoms": 39.8, "zero_point_energy_mev_per_atom": 27.6}, "vibrations": {"method": "Our sums over the same harmonic r²SCAN+rVV10 modes and Allen–Feldman diffusivities of our DFT code, with the cells pooled. A participation ratio is 1 where all atoms share a mode's energy equally.", "known_error": "They weren't checked against measurements. In four cells of various glasses, VASP's wavenumbers agreed within about 5 cm⁻¹ (root mean square). So small a cell describes the lowest band poorly, and overstates a localised mode's participation ratio.", "columns": ["per cent of the modes", "their mean diffusivity in mm²/s", "per cent of the conductivity at 300 K", "their mean participation ratio at Γ", "per cent of the infrared intensity at Γ, by the Born charges of cells 1, 2, 3, 5 and 6"], "by_wavenumber_per_cm": {"0 to 20": [1.6, 0.591, 8.0, 0.34, 0.1], "20 to 40": [6.9, 0.349, 19.9, 0.49, 1.0], "40 to 60": [9.8, 0.243, 19.5, 0.47, 1.4], "60 to 80": [11.3, 0.179, 16.4, 0.47, 2.6], "80 to 100": [10.9, 0.149, 13.1, 0.48, 3.7], "100 to 120": [8.0, 0.114, 7.4, 0.43, 3.4], "120 to 140": [5.5, 0.084, 3.7, 0.32, 5.0], "140 to 160": [3.8, 0.04, 1.2, 0.21, 5.8], "160 to 180": [3.2, 0.03, 0.7, 0.12, 6.5], "180 to 200": [6.9, 0.035, 1.8, 0.2, 9.0], "200 to 220": [6.8, 0.038, 1.9, 0.19, 10.3], "220 to 240": [3.8, 0.024, 0.7, 0.1, 9.8], "240 to 260": [5.0, 0.04, 1.5, 0.16, 15.3], "260 to 280": [5.3, 0.047, 1.8, 0.17, 11.1], "280 to 300": [5.8, 0.036, 1.4, 0.16, 7.9], "300 to 320": [4.9, 0.026, 0.9, 0.13, 6.5], "320 to 340": [0.5, 0.011, 0.0, 0.06, 0.6]}}, "dielectric_response": {"method": "Perturbation theory in r²SCAN+rVV10 by our DFT code, on one shifted k-point, with the ions' part from the harmonic modes at Γ. One soft mode can dominate that part in a cell, so these are medians over cells 1, 2, 3, 5 and 6.", "known_error": "These weren't checked against measurements, and defect levels in a quenched cell's gap can inflate them. In 99 chalcogenide cells the electronic constant was a median 6% above that of a method in VASP, and the static one 9%. In cells 2, 3 and 5, the program warned that the k-points may be too few for this response.", "electronic_dielectric_constant": 8.03, "static_dielectric_constant": 13.5, "mean_born_charges_e": {"Ge": 2.36, "Se": -1.51}}, "run_times": ["r²SCAN+rVV10 relaxation, perturbation theory with a field and Allen–Feldman sums in our DFT code, 5 runs (100 atoms): 904 to 1,027 s each on 16 vCPUs (AMD EPYC).", "r²SCAN+rVV10 relaxation, perturbation theory and Allen–Feldman sums in our DFT code (100 atoms): 900 s on 16 vCPUs (AMD EPYC)."]}